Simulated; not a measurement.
{"formula": "Ni2GaO4", "space_group": "Fd-3m", "property": "surface energy and work function", "of": {"face": "(1 1 1)", "termination": "half a plane of Ni, with Ga at 0.59 Å beneath it as cut"}, "method": {"name": "r²SCAN on a slab", "program": "dft", "known_error": "In our r²SCAN tests on four faces of Fe and Ni, work functions were 0.25 to 1.0 eV too low, and Fe's mean surface energy matched measurement; other magnets' are untested."}, "notes": ["The slab was started in the crystal's magnetic order, and no other was tried at the face.", "The surface stress is rough: in our test on one face of a metal, it went from 0.8 to 1.9 N/m with the mesh and the thickness.", "The moments are sizes, for each element's outermost atoms, however deep those lie. Each is within a sphere whose radius is about 0.4 of its atom's shortest bond, so a change in that bond at the face changes the value by that alone.", "The cut leaves half of one plane on each side, and a face that ends in a whole plane can have very different values.", "The cut breaks 10.3 Ni–O (1.99 Å) and 6.9 Ga–O (1.87 Å) bonds per nm², for the two new faces together.", "The slab's atoms weren't shaken in DFT, so any distortion that orders the orbitals at the face may have been missed. In our tests with a U on six faces whose ions have a choice of orbitals, shaking lowered two surface energies, by 12 and 23%.", "The slab is bare and stoichiometric. A learned potential (PET-OMat) chose its cut and starting positions, from which r²SCAN relaxed it. A reconstruction may have been missed, and no other thickness was tried.", "The remaining notes are on the crystal's structure and ground state.", "Without a U, r²SCAN can turn an insulating oxide or halide with moments into a metal.", "r²SCAN can give a metal moments that are too large, or that the real one lacks, and can choose the wrong order."], "caution": "Some of these results are doubtful; see the notes after them.", "structure": {"origin_choice": 2, "cell": {"a": 8.191}, "sites": [["Ni", "16c", 0, 0, 0], ["Ga", "8b", 0.375, 0.375, 0.375], ["O", "32e", 0.2431, 0.2431, 0.2431]], "relaxed_in": "r²SCAN", "starting_structure": "a calculated one from the Open Quantum Materials Database", "slab": {"atoms": 84, "thickness_A": 14.2, "surface_cell": {"a": 5.79, "b": 10.03, "gamma": 90.0}}}, "values": {"surface_energy_J_per_m2": 1.79, "work_function_eV": 4.05, "tensile_surface_stress_averaged_over_directions_N_per_m": -0.9, "outer_atoms_move_out_from_slab_middle_A": {"Ni": -0.04}, "moment_within_spheres_of_topmost_atoms_μB": {"Ni": 1.5}, "their_moment_within_spheres_in_the_crystal_μB": {"Ni": 1.33}}, "ground_state": {"method": "r²SCAN", "program": "dft", "energy_above_hull_meV_per_atom": 15, "magnetic_order": "ferromagnetic"}, "notes_on_the_results": {"notes": ["In r²SCAN+U (U = 2.4 eV on Ni) the crystal is a metal. Here it's relaxed and cut without the U, which our slabs keep only for closed shells, or for magnets with a clear gap. The slab's d or f electrons may still have settled in other orbitals than the crystal's, which isn't checked directly.", "Another cut of this face gives 1.96 J/m², as the mean of its two sides.", "The remaining notes are on the crystal's structure and ground state.", "Learned potentials relaxed some other structures of this formula and put them higher, and DFT didn't calculate them, so one may still be lower."]}, "run_times": {"this_property": ["The learned potential PET-OMat, first guess at the structure, which DFT may not use (14 atoms): 9 s on 4 vCPUs (AMD EPYC).", "The learned potential PET-OMat, screening and relaxations of candidate slabs, 4 runs: from 78 s (at most 96 atoms, 1 face) to 3.7 min (at most 134 atoms, 2 faces) on 16 vCPUs, summing to 11 min.", "r²SCAN relaxation in a fixed cell, 5 runs (spin-polarised, cell with vacuum): from 75 s (42 atoms, 49 k-points, 6 steps) to 4.9 min (84 atoms, 25 k-points, 7 steps) on 16 vCPUs, summing to 17 min.", "r²SCAN single point, 9 runs (spin-polarised): from 64 s (14 atoms, 1,400 k-points) to 6.5 min (84 atoms, 60 k-points, cell with vacuum) on 16 vCPUs, summing to 34 min.", "r²SCAN single point (14 atoms, 1,600 k-points, spin-polarised): 2.0 min on 4 vCPUs (Intel Xeon 6975P-C).", "r²SCAN single point (56 atoms, 70 k-points, spin-polarised, cell with vacuum): 7 s on one H100 GPU.", "r²SCAN single point, 2 runs (spin-polarised): 1.8 min (14 atoms, 1,610 k-points) and 3.6 min (56 atoms, 70 k-points, cell with vacuum) on 16 vCPUs (AMD EPYC).", "r²SCAN relaxation in a fixed cell, 2 runs (56 atoms, 35 k-points, spin-polarised, cell with vacuum): 2.5 min (6 steps) and 3.7 min (9 steps) on 16 vCPUs.", "Together these used 20 vCPU-hours and 7 s of an H100.", "These runs were for 7 cuts of its faces together."]}}